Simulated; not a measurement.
{"formula": "Na3CmO4", "space_group": "Fmmm", "property": "band gap", "method": {"name": "HSE06, without phonons or spin–orbit coupling", "program": "dft", "known_error": "We have no test on such magnets, and in our tests on four magnetic dioxides of actinides HSE06 missed the measured gap by 0.3 eV on average."}, "notes": ["HSE06 with spin–orbit coupling isn't set up here for magnets.", "Coordinates of k are in the reciprocal axes of the conventional cell.", "The remaining notes are on the crystal's structure and ground state.", "Nearly all the compounds of Cm from which the hull is built are copies of like elements' compounds, so a missing competing phase is likelier than usual.", "A partly filled 5f shell has several states in r²SCAN, and a calculation can end in one that is up to 0.1 eV per atom above the lowest, with another gap and another ranking of the magnetic orders.", "The ground state's moments on curium are the spins alone, without the orbital moments that spin–orbit coupling brings. The real moments on curium, and their order, may be quite different, or they may vanish.", "The ground state's two gaps alone don't show whether spin–orbit coupling has inverted the bands.", "r²SCAN can choose the wrong magnetic order in a metal."], "caution": "The crystal's structure or ground state is in some doubt; see the notes after the results.", "structure": {"cell": {"a": 6.614, "b": 9.538, "c": 13.256}, "sites": [["Na", "8e", 0.25, 0.25, 0], ["Na", "8f", 0.25, 0.25, 0.25], ["Na", "8i", 0, 0, 0.1181], ["Cm", "8i", 0, 0, 0.3695], ["O", "8d", 0.25, 0, 0.25], ["O", "8g", 0.2768, 0, 0], ["O", "16m", 0, 0.2093, 0.3722]], "relaxed_in": "r²SCAN", "starting_structure": "a guess, made by putting other elements into another crystal's structure, with its cell estimated from like compounds, by learned potentials and a fit to DFT's volumes"}, "values": {"band_gap_eV": 0.19, "gap_type": "direct", "valence_top_at": "zone-boundary point k = (0, 0, 1)", "conduction_bottom_at": "zone-boundary point k = (0, 0, 1)", "least_direct_gap_eV": 0.19, "band_gap_with_spin_orbit_eV": null}, "ground_state": {"method": "r²SCAN", "program": "dft", "energy_above_hull_meV_per_atom": 0, "band_gap_eV": 0.0, "band_gap_with_spin_orbit_eV": 0.12, "magnetic_order": "ferromagnetic", "kind_of_order_is_decided_in_this_method": false}, "notes_on_the_results": {"notes": ["Both edges belong to the majority spin.", "The remaining notes are on the crystal's structure and ground state.", "The magnetic order is undecided, since the lowest states are too close to rank with confidence.", "r²SCAN puts the filled 5f levels of curium too high and the empty ones too low, which can close a gap, and then makes its magnetic order unreliable. Such salts are usually insulators, so the real crystal may well have a gap."]}, "run_times": {"this_property": ["HSE06 single point with band energies, 3 runs (16 atoms, 64 k-points, bands at 4 k-points, spin-polarised): 54 min to 2.5 h each on 16 vCPUs (Intel Xeon), summing to 4.3 h.", "PBEsol+U single point, 2 runs (16 atoms, 3×3×3 k-mesh, spin-polarised): 22 s each on 4 vCPUs (Intel Xeon).", "PBEsol+U search for the lowest filling of the orbitals (16 atoms, 3×3×3 k-mesh, spin-polarised, light settings): 19 s on 4 vCPUs (Intel Xeon).", "HSE06 single point (16 atoms, 64 k-points, spin-polarised): 35 min on 16 vCPUs (Intel Xeon).", "Together these used 79 vCPU-hours."]}}